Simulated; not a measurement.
{"formula": "TaV2Ga", "space_group": "P4/mmm", "property": "Bader charges", "method": {"name": "r²SCAN, with Bader's analysis of the density", "program": "our DFT code", "known_error": "In our tests on over 100 crystals, our DFT code's and VASP's mean charges of an element differed by 0.01 e in the median, and by about 0.3 e at most, in perchlorates, where our DFT code's match a calculation with all the electrons."}, "notes": ["A Bader charge is not an oxidation state: in a salt it's usually smaller, and in an alloy it also counts how the atoms share the space.", "Our own script averages the atoms' charges, and gives any maximum of the density on a bond between two like atoms of a non-metal or metalloid to those atoms.", "Electrons between the atoms, as in an electride, count as an atom's unless the density has a maximum there.", "The values leave out spin–orbit coupling.", "The remaining notes are on the crystal's structure and ground state.", "r²SCAN can give a metal moments that are too large, or that the real one lacks, and can choose the wrong order.", "r²SCAN's large moments on V made several metals' volumes over 5% too large in our tests."], "values": {"mean_charges_e": {"Ta": -0.13, "V": 0.47, "Ga": -0.81}, "mean_basin_volumes_Å3": {"Ta": 18.4, "V": 12.5, "Ga": 17.5}}, "structure": {"cell": {"a": 3.208, "c": 5.915}, "sites": [["Ta", "1a", 0, 0, 0], ["V", "2h", 0.5, 0.5, 0.2529], ["Ga", "1b", 0, 0, 0.5]], "relaxed_in": "r²SCAN", "starting_structure": "a calculated one from the Alexandria database"}, "ground_state": {"method": "r²SCAN", "program": "our DFT code", "energy_above_hull_meV_per_atom": 59, "magnetic_order": "antiferromagnetic"}, "run_times": {"this_property": ["Our DFT code, r²SCAN single point with Bader charges (8 atoms, 720 k-points, spin-polarised): 90 s on 4 vCPUs (Intel Xeon)."]}}